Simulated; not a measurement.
{"material": "amorphous SiO₂/largely crystalline HfO₂ with an oxide layer of 50% Sr and 50% Zr, at 10.9×10¹⁴ cations/cm²", "family": "thinner and thicker dipole layers between amorphous silica and largely crystalline hafnia", "design": {"dopant": "Zr", "codopant": "Sr", "share": 50, "cations": 12}, "added_cations_1e14_per_cm2": {"Sr": 5.44, "Zr": 5.44}, "method": "Learned potentials made this structure. NEP89 quenched the two films, and PET-MAD relaxed them, and then, with every mass set to 25 u, melted the middle of the stack at 5000 K, held it at 3200 K for 4.5 ps, cooled it to 1400 K in 9 ps and then to 100 K, and relaxed it. r²SCAN at 500 eV (PAW, Γ point, dipole correction) then relaxed it for up to 12 steps, towards 0.12 eV/Å. Atoms tagged 0 stayed where the potentials put them, and those tagged 2 moved as one body. The undoped stacks' and crystalline oxides' values were calculated beforehand in the DFT code, with the same PAW files. A threshold shift is the vacuum step of a blank, which is the same stack with a layer of HfO₂, less this stack's. The blank's layer has as many cations as this one. What HSE06 adds to the blank is taken from a blank with eight. No cell was tested for whether bonds still join the silica to the hafnia.", "check_against_measurements": "At this dose the method failed its check. With La, Al and Y, mean shifts from the blank were 0.37 V off, where predicting no shift gives 0.29, though the three came out in the measured order. From the stack with no layer, which wasn't the check's zero, they were 0.20 V off. The measured values were interpolated or scaled from other doses, and the other elements and quantities are unchecked at this one. Measured with Sr alone, in other stacks: the most negative of five caps of unknown dose (Kirsch et al., Applied Physics Letters, 2008), whose shifts were 0.25 to 0.6 V in size (Sivasubramani et al., VLSI Symposium 2007). No measured shift was compared for Zr.", "limits": "There is no silicon channel, gate metal or fixed charge, and the layer was put at the interface by hand. The potentials have no explicit long-range electrostatics. PET-MAD's energies favour large dipoles more than r²SCAN's do, so it probably exaggerates differences between layers. The slab's free faces can set its gap. The melt's height is fixed by an assumed volume for each oxide, which the added thickness mostly repeats.", "note": "This is one small glass. Its step scatters from glass to glass by 0.6 to 1.2 V, depending on the layer, so only the mean of many is a prediction. A state's shares are as the DFT code divides it among the atoms, and another division would give other shares.", "zero_of_the_shifts": "The blank only adds HfO₂ to HfO₂, which should shift nothing, yet its vacuum step lies 0.41 ± 0.05 V from that of the stack with no layer, for an unknown cause. So the zero of these shifts is unsure by about that much, and those from the blank were mostly more negative than the measured ones.", "threshold_shift_of_all_cells_V": {"mean": -0.906, "standard_error": 0.074, "cells": 127, "mean_from_the_stack_with_no_layer": -0.501}, "r2SCAN": {"vacuum_step_hafnia_less_silica_eV": -0.059, "slab_gap_eV": 3.779, "highest_filled_state_shares": {"O": 0.95, "Si": 0.0, "Hf": 0.04, "Sr": 0.0, "Zr": 0.0}, "lowest_empty_state_shares": {"O": 0.5, "Si": 0.1, "Hf": 0.01, "Sr": 0.03, "Zr": 0.36}, "threshold_shift_V": -1.872, "largest_force_left_eV_per_angstrom": 0.045, "dopants": {"Sr": {"effective_coordination_number": 5.19, "oxygen_bond_angstrom": 2.516, "share_of_its_oxygens_on_Si": 0.31, "share_of_its_oxygens_on_Hf": 0.62}, "Zr": {"effective_coordination_number": 4.91, "oxygen_bond_angstrom": 2.064, "share_of_its_oxygens_on_Si": 0.26, "share_of_its_oxygens_on_Hf": 0.63}}, "Si_O_Si_bridges": 43, "oxygens_on_one_Si": 10, "O_O_bonds": 0}, "structure_from_the_learned_potentials": {"cell_angstrom": [10.5, 10.5, 30.0], "elements": "O O O Si O Si O Si O O O Si Si O Si O Si O O Si O O O Si Si O O O Si Si O Si O Si O Si O Si O Si O O Si O Si O O O O Si O O O O O O O O O O Si O Si O Si O O O O O Si O O O O O Hf O Hf Hf Hf Hf O O O O Hf O O Hf O O Hf O O Hf O O Hf O O O Hf O O O O Hf O Hf Hf O O O Hf O Hf O Hf O Hf O O Hf O O O O O O O O O O Hf Hf O Hf O Hf O O Hf O Sr Zr Zr O O O O Sr O Zr O O O O Zr O O O Zr O O O Sr O Zr O Sr Sr O Sr", "tags": "000101100101110000010110110111000110101010011011010010101100001101010001111121112211212122222212221121112121221222111212111222212112112122122112111111111111111111111111111111", "positions_angstrom": [[5.747, 2.725, 7.419], [1.735, 3.892, 5.45], [0.318, 4.396, 7.597], [6.262, 3.061, 8.882], [6.294, 5.914, 7.279], [7.14, 6.497, 11.306], [3.654, 4.381, 11.788], [0.259, 4.372, 5.969], [9.318, 0.576, 5.188], [8.649, 2.688, 11.398], [5.131, 6.697, 5.183], [0.817, 8.898, 11.791], [0.938, 4.797, 9.051], [10.357, 4.166, 12.71], [8.843, 1.992, 5.849], [10.344, 5.91, 5.566], [7.461, 5.685, 8.381], [9.013, 8.357, 5.828], [1.593, 8.544, 7.552], [6.353, 9.468, 11.14], [6.5, 4.325, 5.228], [5.67, 9.169, 9.657], [3.292, 5.529, 17.575], [5.953, 2.95, 5.83], [1.622, 7.951, 9.08], [5.106, 9.88, 12.137], [3.918, 0.04, 8.415], [10.214, 4.502, 10.063], [9.41, 4.232, 11.455], [4.33, 8.978, 8.753], [9.634, 3.344, 5.359], [9.035, 6.769, 6.03], [1.346, 0.962, 8.221], [3.501, 3.407, 10.461], [5.848, 5.984, 12.194], [6.416, 5.857, 5.649], [0.581, 8.517, 10.204], [2.049, 9.017, 6.07], [5.629, 3.467, 13.307], [10.226, 0.905, 8.252], [6.954, 6.444, 9.697], [4.352, 7.884, 7.522], [3.193, 3.701, 6.178], [1.408, 6.356, 9.01], [9.442, 7.551, 14.097], [0.735, 9.336, 5.212], [3.093, 8.425, 9.67], [10.35, 7.986, 12.755], [9.304, 1.963, 7.418], [4.875, 4.796, 12.797], [8.743, 6.346, 7.603], [9.842, 10.011, 7.525], [6.523, 8.953, 14.905], [4.4, 3.028, 5.265], [7.122, 8.103, 11.562], [3.531, 5.275, 6.659], [6.948, 1.766, 9.522], [4.972, 3.555, 9.738], [7.236, 1.981, 5.514], [2.794, 10.474, 6.177], [9.833, 9.723, 5.925], [7.792, 6.409, 5.075], [8.197, 1.397, 10.469], [3.219, 1.876, 10.918], [3.943, 6.858, 6.285], [9.586, 0.957, 9.74], [7.516, 4.09, 8.698], [8.312, 5.429, 11.58], [2.828, 7.73, 5.472], [3.059, 2.506, 7.3], [2.815, 0.906, 7.53], [7.552, 0.106, 11.249], [2.209, 7.824, 21.273], [0.463, 4.788, 17.465], [8.786, 2.787, 14.905], [0.538, 2.751, 19.129], [0.56, 5.601, 24.495], [4.193, 8.332, 18.639], [7.508, 1.847, 20.81], [9.702, 9.366, 19.626], [2.311, 8.266, 23.39], [7.558, 5.602, 24.495], [9.02, 0.513, 20.524], [2.799, 2.421, 17.214], [7.56, 6.854, 22.911], [9.423, 8.058, 21.24], [9.309, 8.265, 23.393], [5.814, 2.978, 21.338], [7.557, 4.13, 23.107], [5.806, 3.014, 23.397], [0.558, 9.381, 23.107], [9.307, 4.454, 24.922], [7.56, 0.35, 24.501], [7.557, 1.604, 22.919], [7.97, 7.084, 13.763], [0.559, 0.349, 24.501], [5.814, 9.703, 24.922], [2.309, 4.452, 24.924], [0.456, 1.614, 20.813], [5.937, 0.48, 20.866], [7.562, 9.383, 23.104], [5.889, 8.023, 21.149], [9.414, 3.987, 19.09], [6.299, 0.371, 18.05], [5.804, 1.646, 24.873], [5.671, 3.242, 16.645], [2.307, 6.894, 24.862], [0.707, 6.685, 20.756], [5.809, 6.897, 24.865], [4.058, 5.602, 24.493], [4.745, 1.777, 17.708], [4.055, 4.129, 23.105], [9.307, 9.701, 24.925], [9.31, 1.644, 24.873], [2.232, 4.023, 18.408], [7.74, 2.935, 19.213], [7.065, 5.517, 17.364], [2.306, 1.642, 24.876], [6.07, 7.002, 14.632], [5.806, 4.456, 24.919], [4.195, 1.861, 20.798], [4.098, 3.175, 19.247], [6.598, 5.907, 19.302], [2.307, 3.012, 23.4], [0.558, 6.854, 22.91], [4.059, 6.854, 22.909], [2.311, 9.7, 24.92], [9.935, 9.614, 17.617], [9.311, 6.895, 24.867], [0.936, 10.409, 19.947], [1.846, 5.198, 20.075], [0.559, 1.602, 22.918], [6.272, 1.151, 14.87], [5.715, 6.866, 16.613], [9.307, 3.014, 23.398], [10.023, 4.365, 15.657], [4.056, 1.603, 22.918], [5.812, 8.266, 23.39], [9.265, 5.627, 20.223], [4.061, 0.349, 24.5], [4.063, 9.382, 23.106], [9.356, 2.931, 21.261], [7.622, 7.045, 20.611], [0.559, 4.129, 23.108], [2.186, 6.921, 13.98], [10.333, 7.68, 16.96], [3.097, 0.101, 11.902], [0.89, 0.02, 11.96], [1.005, 3.31, 15.05], [6.969, 5.185, 15.224], [3.272, 0.745, 13.676], [10.434, 1.906, 13.338], [10.308, 6.333, 14.914], [3.734, 7.357, 16.998], [0.328, 7.657, 18.998], [4.095, 0.305, 16.363], [1.834, 7.943, 16.47], [2.263, 3.979, 9.565], [4.916, 10.151, 14.678], [4.251, 5.56, 14.082], [3.954, 0.528, 19.281], [2.294, 2.435, 21.274], [6.818, 3.127, 14.967], [8.532, 6.804, 17.196], [8.558, 4.124, 17.182], [7.671, 8.678, 19.348], [2.02, 10.39, 17.793], [4.145, 8.102, 14.944], [5.693, 9.559, 19.476], [9.618, 8.741, 15.181], [3.306, 2.976, 14.942], [4.114, 6.317, 20.495], [2.357, 8.58, 12.247], [7.953, 10.294, 16.293]]}, "structure_after_r2SCAN": {"cell_angstrom": [10.5, 10.5, 30.0], "elements": "O O O Si O Si O Si O O O Si Si O Si O Si O O Si O O O Si Si O O O Si Si O Si O Si O Si O Si O Si O O Si O Si O O O O Si O O O O O O O O O O Si O Si O Si O O O O O Si O O O O O Hf O Hf Hf Hf Hf O O O O Hf O O Hf O O Hf O O Hf O O Hf O O O Hf O O O O Hf O Hf Hf O O O Hf O Hf O Hf O Hf O O Hf O O O O O O O O O O Hf Hf O Hf O Hf O O Hf O Sr Zr Zr O O O O Sr O Zr O O O O Zr O O O Zr O O O Sr O Zr O Sr Sr O Sr", "tags": "000101100101110000010110110111000110101010011011010010101100001101010001111121112211212122222212221121112121221222111212111222212112112122122112111111111111111111111111111111", "positions_angstrom": [[5.747, 2.725, 7.419], [1.735, 3.892, 5.45], [0.318, 4.396, 7.597], [6.278, 3.053, 8.881], [6.294, 5.914, 7.279], [7.191, 6.494, 11.295], [3.722, 4.414, 11.754], [0.259, 4.372, 5.969], [9.318, 0.576, 5.188], [8.664, 2.68, 11.385], [5.131, 6.697, 5.183], [0.935, 8.877, 11.758], [0.964, 4.786, 9.048], [10.354, 4.167, 12.714], [8.843, 1.992, 5.849], [10.344, 5.91, 5.566], [7.461, 5.685, 8.381], [9.013, 8.357, 5.828], [1.593, 8.544, 7.552], [6.408, 9.454, 11.1], [6.5, 4.325, 5.228], [5.711, 9.176, 9.618], [3.481, 5.35, 17.361], [5.953, 2.95, 5.83], [1.658, 7.937, 9.068], [5.181, 9.853, 12.104], [3.918, 0.04, 8.415], [10.263, 4.449, 10.06], [9.435, 4.206, 11.444], [4.353, 8.979, 8.748], [9.634, 3.344, 5.359], [9.035, 6.769, 6.03], [1.346, 0.962, 8.221], [3.534, 3.426, 10.45], [5.913, 6.002, 12.22], [6.416, 5.857, 5.649], [0.636, 8.541, 10.172], [2.049, 9.017, 6.07], [5.804, 3.412, 13.118], [10.226, 0.905, 8.252], [6.945, 6.448, 9.686], [4.352, 7.884, 7.522], [3.193, 3.701, 6.178], [1.412, 6.349, 8.995], [9.637, 7.464, 14.026], [0.735, 9.336, 5.212], [3.135, 8.383, 9.644], [10.519, 7.886, 12.67], [9.304, 1.963, 7.418], [4.977, 4.738, 12.763], [8.743, 6.346, 7.603], [9.842, 10.011, 7.525], [6.76, 8.852, 14.852], [4.4, 3.028, 5.265], [7.18, 8.1, 11.534], [3.531, 5.275, 6.659], [6.972, 1.755, 9.503], [4.996, 3.558, 9.718], [7.236, 1.981, 5.514], [2.794, 10.474, 6.177], [9.833, 9.723, 5.925], [7.792, 6.409, 5.075], [8.216, 1.396, 10.464], [3.245, 1.901, 10.904], [3.943, 6.858, 6.285], [9.61, 0.964, 9.738], [7.516, 4.09, 8.698], [8.333, 5.389, 11.488], [2.828, 7.73, 5.472], [3.059, 2.506, 7.3], [2.815, 0.906, 7.53], [7.597, 0.087, 11.209], [2.51, 7.66, 21.133], [0.703, 4.606, 17.359], [8.982, 2.675, 14.892], [0.814, 2.594, 19.013], [0.864, 5.433, 24.374], [4.451, 8.139, 18.523], [7.799, 1.662, 20.697], [9.98, 9.244, 19.531], [2.616, 8.097, 23.269], [7.863, 5.434, 24.374], [9.336, 0.343, 20.514], [3.015, 2.217, 17.14], [7.865, 6.686, 22.79], [9.731, 7.901, 21.117], [9.614, 8.097, 23.272], [6.12, 2.82, 21.204], [7.862, 3.962, 22.986], [6.111, 2.846, 23.276], [0.863, 9.212, 22.986], [9.612, 4.286, 24.801], [7.865, 0.181, 24.38], [7.862, 1.435, 22.798], [8.174, 6.995, 13.645], [0.864, 0.18, 24.38], [6.118, 9.534, 24.802], [2.614, 4.283, 24.804], [0.746, 1.469, 20.707], [6.226, 0.312, 20.737], [7.866, 9.214, 22.983], [6.169, 7.867, 21.028], [9.669, 3.814, 18.999], [6.543, 0.191, 17.911], [6.109, 1.478, 24.752], [5.797, 3.001, 16.39], [2.612, 6.726, 24.742], [0.997, 6.555, 20.63], [6.114, 6.728, 24.744], [4.362, 5.433, 24.372], [5.003, 1.594, 17.602], [4.36, 3.96, 22.984], [9.612, 9.532, 24.804], [9.615, 1.476, 24.752], [2.474, 3.852, 18.308], [8.074, 2.637, 19.038], [7.366, 5.522, 17.261], [2.611, 1.473, 24.755], [6.283, 6.922, 14.533], [6.111, 4.288, 24.798], [4.487, 1.715, 20.677], [4.386, 3.023, 19.111], [6.879, 5.78, 19.195], [2.612, 2.843, 23.279], [0.863, 6.685, 22.789], [4.364, 6.686, 22.789], [2.616, 9.531, 24.799], [10.2, 9.552, 17.518], [9.616, 6.726, 24.746], [1.222, 10.272, 19.832], [2.127, 5.058, 19.944], [0.863, 1.433, 22.797], [6.529, 1.027, 14.609], [5.932, 6.767, 16.504], [9.612, 2.845, 23.278], [10.221, 4.286, 15.583], [4.361, 1.434, 22.797], [6.116, 8.097, 23.27], [9.534, 5.484, 20.087], [4.366, 0.18, 24.38], [4.368, 9.213, 22.986], [9.642, 2.798, 21.126], [7.92, 6.912, 20.507], [0.864, 3.96, 22.987], [2.384, 6.865, 13.885], [10.604, 7.648, 16.845], [3.181, 0.116, 11.907], [0.984, -0.005, 11.947], [1.199, 3.25, 14.926], [7.19, 5.074, 15.129], [3.404, 0.714, 13.662], [10.606, 1.885, 13.297], [10.517, 6.271, 14.843], [3.961, 7.2, 16.875], [0.606, 7.544, 18.86], [4.365, 0.137, 16.249], [2.09, 7.863, 16.307], [2.307, 3.995, 9.537], [5.156, 10.043, 14.552], [4.367, 5.382, 14.104], [4.226, 0.36, 19.179], [2.591, 2.296, 21.148], [7.006, 3.023, 14.79], [8.793, 6.797, 17.05], [8.769, 4.088, 17.128], [7.957, 8.547, 19.256], [2.28, 10.287, 17.685], [4.391, 7.982, 14.769], [5.948, 9.385, 19.364], [9.832, 8.687, 15.065], [3.513, 2.955, 14.937], [4.409, 6.145, 20.409], [2.485, 8.581, 12.181], [8.216, 10.27, 16.166]]}, "run_times": ["melt and quench of 2 cells with the learned potential PET-MAD, 64 runs (174 atoms): 2,868 to 5,263 s each on 4 vCPUs (AMD EPYC, Intel Xeon).", "r²SCAN relaxation, 127 runs (174 atoms): 126 to 1,047 s each on 16 vCPUs (AMD EPYC, Intel Xeon).", "HSE06 single point, 4 runs (174 atoms): 421 to 773 s each on 16 vCPUs (AMD EPYC)."]}